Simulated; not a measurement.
{"material": "amorphous SiO₂/largely crystalline HfO₂ with an oxide layer of P", "family": "dipole layers between amorphous silica and largely crystalline hafnia", "design": {"dopant": "P", "codopant": null, "share": 50}, "added_cations_1e14_per_cm2": {"P": 7.26}, "method": "Learned potentials made this structure. NEP89 quenched the two films, and PET-MAD relaxed them, and then, with every mass set to 25 u, melted the middle of the stack at 5000 K, held it at 3200 K for 4.5 ps, cooled it to 1400 K in 9 ps and then to 100 K, and relaxed it. r²SCAN at 500 eV (PAW, Γ point, dipole correction) then relaxed it for up to 12 steps, towards 0.12 eV/Å. Atoms tagged 0 stayed where the potentials put them, and those tagged 2 moved as one body. The undoped stacks' and crystalline oxides' values were calculated beforehand in the DFT code, with the same PAW files. A threshold shift is the vacuum step of a blank, which is the same stack with a layer of HfO₂, less this stack's. In trials with P alone, no chain of bonds joined the silica to the hafnia in 3 of 16 cells. The shift of such a cell is that of two separate faces with the oxide between them, and not of a bonded gate stack.", "check_against_measurements": "This method missed its check: for six elements, differences between mean shifts were 0.32 V off, where 0.25 was allowed and predicting no change gives 0.44. That supports a large change's direction, and not its size. The other quantities are unchecked. No measured shift was compared for P.", "limits": "There is no silicon channel, gate metal or fixed charge, and the layer was put at the interface by hand. The potentials have no explicit long-range electrostatics. PET-MAD's energies favour large dipoles more than r²SCAN's do, so it probably exaggerates differences between layers. The slab's free faces can set its gap. The melt's height is fixed by an assumed volume for each oxide, which the added thickness mostly repeats.", "note": "This is one small glass. Its step scatters from glass to glass by 0.6 to 1.2 V, depending on the layer, so only the mean of many is a prediction. A state's shares are as the DFT code divides it among the atoms, and another division would give other shares.", "zero_of_the_shifts": "The blank only adds HfO₂ to HfO₂, which should shift nothing, yet its vacuum step lies 0.26 ± 0.05 V from that of the stack with no layer, for an unknown cause. So the zero of these shifts is unsure by about that much, and those from the blank were mostly more negative than the measured ones.", "threshold_shift_of_all_cells_V": {"mean": -0.386, "standard_error": 0.126, "cells": 123, "mean_from_the_stack_with_no_layer": -0.117}, "r2SCAN": {"vacuum_step_hafnia_less_silica_eV": 2.396, "slab_gap_eV": 0.889, "highest_filled_state_shares": {"O": 0.95, "Si": 0.0, "Hf": 0.04, "P": 0.01}, "lowest_empty_state_shares": {"O": 0.58, "Si": 0.42, "Hf": 0.0, "P": 0.0}, "threshold_shift_V": -4.291, "largest_force_left_eV_per_angstrom": 0.093, "dopants": {"P": {"effective_coordination_number": 3.79, "oxygen_bond_angstrom": 1.532, "share_of_its_oxygens_on_Si": 0.17, "share_of_its_oxygens_on_Hf": 0.66}}, "Si_O_Si_bridges": 45, "oxygens_on_one_Si": 5, "O_O_bonds": 0}, "structure_from_the_learned_potentials": {"cell_angstrom": [10.5, 10.5, 30.0], "elements": "O O O O Si Si O Si Si Si Si O O Si O O O O Si O O O Si O O O Si Si O Si Si Si Si O O O O Si O O O Si O Si O O O O Si O O O O O O Si Si O Si O O O O O Si O O O O Si O O Hf O O O O O O O O O O O O O O Hf O Hf O Hf O O Hf O O O O O Hf Hf O Hf O O O O O Hf O Hf Hf Hf O Hf O Hf O Hf O O O O O O Hf Hf Hf O Hf O O O Hf Hf Hf O O O O Hf Hf O O O O P P O O P O O P O O O O O O O P O P O O P O O P O", "tags": "1110011010111111010010010010010001010111011110111000001101001110101001011121111211222112221122121211212122222221122212121212111222121121211211121111111111111111111111111111", "positions_angstrom": [[1.442, 2.968, 13.3], [10.311, 7.432, 12.578], [1.367, 3.637, 10.756], [1.158, 9.436, 7.149], [10.282, 9.322, 7.956], [6.767, 5.751, 12.301], [7.576, 3.701, 16.317], [3.871, 9.848, 6.464], [0.645, 2.7, 11.901], [7.702, 5.45, 6.415], [3.736, 0.238, 9.346], [6.732, 9.628, 12.089], [1.107, 6.38, 10.524], [9.159, 7.368, 13.723], [4.342, 8.596, 12.81], [9.65, 3.292, 12.132], [6.388, 6.367, 6.216], [1.519, 8.993, 11.445], [8.786, 3.986, 8.808], [4.925, 8.612, 6.294], [10.197, 4.679, 9.082], [4.45, 1.598, 8.785], [5.206, 7.167, 6.977], [7.212, 0.373, 14.512], [5.641, 7.363, 8.542], [8.546, 9.056, 5.376], [4.011, 7.068, 13.201], [4.771, 2.083, 7.272], [7.656, 3.997, 5.681], [1.141, 4.928, 9.79], [1.164, 9.407, 5.538], [3.706, 4.853, 7.872], [9.131, 0.048, 5.779], [4.987, 4.886, 8.99], [3.899, 6.18, 6.936], [8.021, 3.438, 10.103], [9.299, 10.493, 7.408], [8.096, 3.121, 11.724], [5.11, 0.688, 12.82], [5.243, 6.167, 12.602], [9.624, 7.906, 7.495], [7.553, 9.485, 15.296], [2.517, 6.816, 12.609], [6.757, 0.557, 12.973], [4.576, 9.924, 10.463], [0.422, 7.996, 5.13], [2.288, 0.569, 9.941], [6.879, 6.143, 10.645], [6.06, 6.019, 9.325], [3.931, 3.467, 7.04], [6.352, 2.299, 7.14], [4.395, 0.877, 6.229], [0.125, 0.099, 5.072], [2.744, 9.601, 5.279], [2.379, 0.375, 16.625], [1.031, 10.325, 10.632], [9.46, 7.758, 5.859], [8.418, 8.718, 14.165], [7.792, 2.586, 6.486], [8.871, 6.288, 5.639], [7.072, 4.182, 12.378], [7.6, 1.666, 12.166], [7.943, 6.469, 13.107], [8.246, 1.367, 5.496], [5.088, 9.768, 11.994], [8.867, 2.793, 7.697], [0.468, 1.1, 11.518], [2.251, 5.004, 8.571], [7.91, 5.144, 8.021], [1.233, 7.414, 11.801], [3.472, 9.816, 8.052], [0.009, 9.675, 9.524], [2.04, 2.431, 19.485], [0.897, 8.092, 19.197], [1.504, 9.478, 24.925], [3.935, 3.306, 12.94], [0.783, 6.506, 17.133], [8.662, 4.347, 18.886], [6.355, 3.789, 19.835], [6.746, 5.98, 24.928], [3.295, 9.494, 21.329], [3.268, 7.702, 19.138], [1.818, 7.728, 23.108], [9.562, 9.483, 24.875], [9.558, 5.987, 24.883], [9.11, 1.352, 17.053], [3.458, 0.623, 19.205], [5.599, 0.73, 24.497], [4.349, 4.237, 22.915], [8.191, 5.983, 23.406], [10.067, 4.727, 15.974], [4.363, 7.732, 20.798], [4.349, 0.73, 22.91], [7.074, 4.232, 23.112], [7.391, 5.964, 19.176], [7.073, 0.731, 23.112], [5.687, 6.154, 20.418], [4.305, 5.99, 24.873], [8.525, 5.786, 21.132], [0.568, 5.85, 20.353], [5.603, 4.232, 24.5], [4.541, 0.584, 20.839], [7.073, 7.732, 23.115], [4.462, 4.411, 20.801], [1.822, 0.73, 23.108], [9.601, 0.732, 22.922], [9.56, 2.481, 24.877], [6.748, 9.482, 24.928], [1.819, 4.234, 23.102], [2.937, 9.479, 23.392], [4.306, 9.483, 24.865], [10.092, 0.485, 20.841], [2.186, 9.685, 18.354], [0.356, 0.73, 24.503], [9.6, 4.234, 22.923], [5.598, 7.731, 24.5], [2.986, 4.435, 19.458], [0.357, 4.23, 24.504], [1.027, 0.627, 19.309], [0.354, 7.729, 24.506], [0.464, 9.383, 21.366], [1.503, 5.976, 24.926], [8.381, 9.728, 21.255], [1.503, 2.484, 24.919], [6.563, 1.156, 19.832], [5.69, 2.437, 21.634], [9.546, 3.31, 17.236], [2.939, 5.981, 23.395], [8.189, 9.482, 23.404], [4.306, 2.482, 24.864], [9.863, 4.206, 20.561], [6.747, 2.481, 24.924], [3.317, 5.718, 17.007], [8.227, 2.565, 21.104], [8.191, 2.481, 23.402], [10.074, 7.697, 20.703], [2.938, 2.483, 23.39], [8.39, 7.761, 19.537], [0.405, 2.46, 20.992], [9.601, 7.728, 22.922], [3.29, 6.041, 21.356], [1.96, 6.227, 18.799], [7.258, 9.463, 19.495], [4.348, 7.73, 22.912], [3.962, 6.704, 14.787], [2.738, 4.554, 14.821], [5.406, 2.831, 17.347], [3.828, 5.392, 15.665], [5.539, 8.961, 17.287], [6.154, 7.924, 18.3], [6.208, 5.267, 17.691], [2.115, 1.844, 16.394], [4.054, 8.979, 17.141], [0.704, 2.308, 16.105], [2.877, 3.209, 13.933], [3.269, 2.459, 21.165], [6.176, 10.241, 17.832], [9.978, 6.926, 15.038], [2.684, 2.67, 17.524], [8.458, 9.562, 16.633], [9.07, 10.38, 18.942], [2.996, 2.105, 15.031], [9.484, 10.434, 17.432], [0.3, 9.781, 17.199], [6.77, 2.496, 20.548], [5.19, 4.654, 15.55], [5.696, 9.326, 20.714], [6.166, 3.979, 16.855], [6.199, 8.72, 15.823], [0.44, 3.578, 18.728], [9.959, 6.192, 16.438], [8.722, 6.516, 17.215]]}, "structure_after_r2SCAN": {"cell_angstrom": [10.5, 10.5, 30.0], "elements": "O O O O Si Si O Si Si Si Si O O Si O O O O Si O O O Si O O O Si Si O Si Si Si Si O O O O Si O O O Si O Si O O O O Si O O O O O O Si Si O Si O O O O O Si O O O O Si O O Hf O O O O O O O O O O O O O O Hf O Hf O Hf O O Hf O O O O O Hf Hf O Hf O O O O O Hf O Hf Hf Hf O Hf O Hf O Hf O O O O O O Hf Hf Hf O Hf O O O Hf Hf Hf O O O O Hf Hf O O O O P P O O P O O P O O O O O O O P O P O O P O O P O", "tags": "1110011010111111010010010010010001010111011110111000001101001110101001011121111211222112221122121211212122222221122212121212111222121121211211121111111111111111111111111111", "positions_angstrom": [[1.443, 2.986, 13.151], [10.297, 7.442, 12.322], [1.282, 3.616, 10.65], [1.158, 9.436, 7.149], [10.282, 9.322, 7.956], [6.776, 5.757, 12.252], [7.706, 3.537, 15.812], [3.871, 9.848, 6.464], [0.585, 2.707, 11.83], [7.702, 5.45, 6.415], [3.691, 0.266, 9.34], [6.68, 9.643, 11.988], [1.132, 6.414, 10.392], [9.232, 7.354, 13.542], [4.293, 8.643, 12.779], [9.605, 3.318, 12.086], [6.388, 6.367, 6.216], [1.571, 9.022, 11.348], [8.786, 3.986, 8.808], [4.925, 8.612, 6.294], [10.181, 4.721, 9.006], [4.45, 1.598, 8.785], [5.206, 7.167, 6.977], [7.287, 0.349, 14.381], [5.641, 7.363, 8.542], [8.546, 9.056, 5.376], [4.014, 7.091, 13.09], [4.771, 2.083, 7.272], [7.656, 3.997, 5.681], [1.114, 4.939, 9.742], [1.164, 9.407, 5.538], [3.706, 4.853, 7.872], [9.131, 0.048, 5.779], [4.988, 4.896, 8.971], [3.899, 6.18, 6.936], [8.002, 3.443, 10.075], [9.299, 10.493, 7.408], [8.052, 3.132, 11.702], [5.114, 0.729, 12.775], [5.255, 6.254, 12.413], [9.624, 7.906, 7.495], [7.616, 9.402, 15.058], [2.542, 6.824, 12.453], [6.756, 0.562, 12.888], [4.488, 9.944, 10.458], [0.422, 7.996, 5.13], [2.215, 0.62, 9.842], [6.965, 6.109, 10.582], [6.056, 6.021, 9.33], [3.931, 3.467, 7.04], [6.352, 2.299, 7.14], [4.395, 0.877, 6.229], [0.125, 0.099, 5.072], [2.744, 9.601, 5.279], [2.466, 0.205, 16.169], [1.007, 10.349, 10.596], [9.46, 7.758, 5.859], [8.542, 8.746, 13.898], [7.792, 2.586, 6.486], [8.871, 6.288, 5.639], [7.011, 4.175, 12.338], [7.584, 1.651, 12.041], [7.983, 6.436, 13.023], [8.246, 1.367, 5.496], [5.041, 9.805, 11.976], [8.867, 2.793, 7.697], [0.401, 1.107, 11.45], [2.251, 5.004, 8.571], [7.91, 5.144, 8.021], [1.262, 7.439, 11.672], [3.472, 9.816, 8.052], [-0.023, 9.669, 9.511], [2.13, 2.248, 19.074], [0.967, 7.923, 18.802], [1.582, 9.309, 24.477], [3.876, 3.319, 12.539], [0.951, 6.27, 16.8], [8.751, 4.152, 18.438], [6.434, 3.616, 19.378], [6.824, 5.811, 24.48], [3.397, 9.335, 20.875], [3.358, 7.597, 18.722], [1.896, 7.559, 22.66], [9.64, 9.314, 24.427], [9.636, 5.818, 24.435], [9.252, 1.175, 16.596], [3.561, 0.428, 18.756], [5.677, 0.561, 24.048], [4.427, 4.068, 22.467], [8.269, 5.814, 22.958], [10.176, 4.604, 15.542], [4.471, 7.584, 20.374], [4.427, 0.561, 22.462], [7.152, 4.063, 22.664], [7.486, 5.782, 18.788], [7.151, 0.562, 22.664], [5.763, 5.972, 19.978], [4.383, 5.821, 24.425], [8.581, 5.591, 20.677], [0.624, 5.681, 19.975], [5.681, 4.063, 24.052], [4.635, 0.419, 20.403], [7.151, 7.563, 22.666], [4.556, 4.236, 20.379], [1.9, 0.561, 22.66], [9.679, 0.563, 22.474], [9.638, 2.312, 24.429], [6.826, 9.313, 24.48], [1.897, 4.065, 22.654], [3.015, 9.31, 22.944], [4.384, 9.314, 24.417], [10.211, 0.315, 20.44], [2.279, 9.496, 17.949], [0.434, 0.561, 24.055], [9.678, 4.065, 22.475], [5.676, 7.562, 24.052], [3.058, 4.219, 19.076], [0.435, 4.062, 24.056], [1.126, 0.446, 18.876], [0.432, 7.56, 24.058], [0.566, 9.213, 20.951], [1.581, 5.808, 24.478], [8.488, 9.544, 20.801], [1.581, 2.315, 24.471], [6.665, 0.998, 19.374], [5.792, 2.271, 21.192], [9.66, 3.157, 16.805], [3.017, 5.813, 22.947], [8.267, 9.313, 22.956], [4.384, 2.314, 24.416], [9.942, 4.019, 20.139], [6.825, 2.312, 24.476], [3.506, 5.506, 16.787], [8.313, 2.409, 20.649], [8.269, 2.312, 22.954], [10.136, 7.555, 20.298], [3.016, 2.314, 22.942], [8.444, 7.599, 19.117], [0.517, 2.301, 20.564], [9.679, 7.56, 22.474], [3.349, 5.895, 20.866], [2.077, 6.069, 18.524], [7.35, 9.313, 19.049], [4.426, 7.561, 22.464], [3.985, 6.648, 14.631], [2.827, 4.477, 14.566], [5.533, 2.664, 16.824], [3.948, 5.269, 15.413], [5.565, 8.785, 16.87], [6.184, 7.757, 17.867], [6.372, 5.091, 17.236], [2.227, 1.679, 15.991], [4.09, 8.78, 16.66], [0.833, 2.162, 15.662], [2.936, 3.175, 13.646], [3.371, 2.256, 20.723], [6.178, 10.081, 17.389], [10.155, 6.884, 14.758], [2.802, 2.493, 17.116], [8.499, 9.371, 16.404], [9.18, 10.29, 18.565], [3.142, 2.001, 14.636], [9.602, 10.281, 17.069], [0.383, 9.586, 16.785], [6.857, 2.331, 20.097], [5.298, 4.573, 15.116], [5.814, 9.166, 20.276], [6.318, 3.816, 16.399], [6.272, 8.547, 15.407], [0.522, 3.384, 18.289], [10.118, 6.037, 16.106], [8.873, 6.363, 16.856]]}, "run_times": ["melt and quench of 2 cells with the learned potential PET-MAD, 64 runs (172 atoms): 2,562 to 6,478 s each on 4 vCPUs (AMD EPYC, Intel Xeon).", "r²SCAN relaxation, 127 runs (172 atoms): 106 to 929 s each on 16 vCPUs (AMD EPYC, Intel Xeon).", "HSE06 single point, 4 runs (172 atoms): 365 to 768 s each on 16 vCPUs (AMD EPYC, Intel Xeon)."]}